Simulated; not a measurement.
{"formula": "ScZrB4", "space_group": "Immm", "property": "Bader charges", "method": {"name": "r²SCAN, with Bader's analysis of the density", "program": "our DFT code", "known_error": "In our tests on over 100 crystals, our DFT code's and VASP's mean charges of an element differed by 0.01 e in the median, and by about 0.3 e at most, in perchlorates, where our DFT code's match a calculation with all the electrons."}, "notes": ["A Bader charge is not an oxidation state: in a salt it's usually smaller, and in an alloy it also counts how the atoms share the space.", "Our own script averages the atoms' charges, and gives any maximum of the density on a bond between two like atoms of a non-metal or metalloid to those atoms.", "Electrons between the atoms, as in an electride, count as an atom's unless the density has a maximum there."], "values": {"mean_charges_e": {"Sc": 1.58, "Zr": 1.67, "B": -0.81}, "mean_basin_volumes_Å3": {"Sc": 9.3, "Zr": 12.0, "B": 9.9}}, "structure": {"cell": {"a": 3.153, "b": 5.466, "c": 7.078}, "sites": [["Sc", "2a", 0, 0, 0], ["Zr", "2c", 0.5, 0.5, 0], ["B", "8l", 0, 0.3334, 0.2509]], "relaxed_in": "r²SCAN", "starting_structure": "a calculated one from the Open Quantum Materials Database"}, "ground_state": {"method": "r²SCAN", "program": "our DFT code", "energy_above_hull_meV_per_atom": 2, "magnetic_order": "none"}, "run_times": {"this_property": ["Our DFT code, r²SCAN single point with Bader charges (6 atoms, 1,536 k-points): 14 s on 4 vCPUs (AMD EPYC)."]}}